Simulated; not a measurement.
{"formula": "Ni5IrGa6", "space_group": "C2/m", "property": "plasma frequency and Fermi velocity", "method": {"name": "r²SCAN", "program": "The DFT code and BoltzTraP2 26.3.1", "known_error": "In our tests on 28 metals, its plasma frequencies missed the measured ones by 13% in the median and were mostly too high, most of all in the magnets Fe and FeSn, at 1.7 and 2.6 times the measured."}, "notes": ["BoltzTraP2 interpolated the bands from 3094 irreducible k-points. The sums over the Fermi surface are at 300 K, without spin–orbit coupling. The plasma frequency is Drude's, unscreened. All electrons are taken to have one mean free path λ, which isn't calculated. Correlations that make electrons heavier are left out."], "structure": {"cell": {"a": 13.025, "b": 5.679, "c": 4.171, "beta": 106.62}, "sites": [["Ni", "2a", 0, 0, 0], ["Ni", "4i", 0.1678, 0, 0.6451], ["Ni", "4i", 0.3385, 0, 0.3565], ["Ir", "2b", 0, 0.5, 0], ["Ga", "4h", 0, 0.237, 0.5], ["Ga", "8j", 0.1715, 0.244, 0.1573]], "relaxed_in": "r²SCAN", "starting_structure": "a calculated one from the Alexandria database"}, "values": {"plasma_frequency_eV": 5.01, "rms_fermi_velocity_1e5_m_per_s": 4.91, "resistivity_times_mean_free_path_1e-16_ohm_m2": 10.8, "lowest_plasma_frequency_eV": 4.56, "highest_plasma_frequency_eV": 5.41, "resistivity_times_mean_free_path_along_best_axis_1e-16_ohm_m2": 9.66, "resistivity_times_mean_free_path_along_worst_axis_1e-16_ohm_m2": 13.8}, "ground_state": {"method": "r²SCAN", "program": "dft", "energy_above_hull_meV_per_atom": 62, "magnetic_order": "none"}, "notes_on_the_results": {"notes": ["The plasma frequency is 5.41 eV at 8° from the normal to the ab plane, 5.02 along b and 4.56 at 8° from a, with a root mean square of 5.01. On their own k-mesh, these sums have 0.49 states per eV and atom at the Fermi level.", "The resistivity times λ is 9.66 × 10⁻¹⁶ Ω m² at 3° from c, 9.83 along b and 13.8 at 3° from the normal to the bc plane, with a harmonic mean of 10.8."]}, "run_times": {"this_property": ["r²SCAN single point with band energies, 9 runs (12 atoms, 320 k-points): from 12 s (bands at 152 k-points) to 44 s (bands at 1,031 k-points) on 16 vCPUs, summing to 3.9 min.", "BoltzTraP2, band interpolation and Boltzmann transport, 4 runs (12 atoms, 7 bands): from 7 s (152 irreducible k-points) to 59 s (3,094 irreducible k-points) on 4 vCPUs (AMD EPYC), summing to 87 s.", "Together these used 68 vCPU-minutes."]}}